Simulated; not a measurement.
{"formula": "Mg3Pd6Zn", "space_group": "P2_1/m", "property": "Bader charges", "method": {"name": "r²SCAN, with Bader's analysis of the density", "program": "our DFT code", "known_error": "In our tests on over 100 crystals, our DFT code's and VASP's mean charges of an element differed by 0.01 e in the median, and by about 0.3 e at most, in perchlorates, where our DFT code's match a calculation with all the electrons."}, "notes": ["Sites are numbered by element in the order of the structure's list, and are given only where an element's atoms differ by 0.05 e or more.", "A Bader charge is not an oxidation state: in a salt it's usually smaller, and in an alloy it also counts how the atoms share the space.", "Our own script averages the atoms' charges, and gives any maximum of the density on a bond between two like atoms of a non-metal or metalloid to those atoms.", "Electrons between the atoms, as in an electride, count as an atom's unless the density has a maximum there."], "structure": {"cell": {"a": 7.489, "b": 4.488, "c": 9.506, "beta": 108.7}, "sites": [["Mg", "2e", 0.0397, 0.25, 0.3895], ["Mg", "2e", 0.2771, 0.25, 0.9908], ["Mg", "2e", 0.86, 0.25, 0.7895], ["Pd", "2e", 0.1608, 0.25, 0.6854], ["Pd", "2e", 0.3539, 0.25, 0.3036], ["Pd", "2e", 0.5638, 0.25, 0.8732], ["Pd", "2e", 0.652, 0.25, 0.1829], ["Pd", "2e", 0.7419, 0.25, 0.4937], ["Pd", "2e", 0.9597, 0.25, 0.0866], ["Zn", "2e", 0.4519, 0.25, 0.5916]], "relaxed_in": "r²SCAN", "starting_structure": "a calculated one from the Alexandria database"}, "values": {"mean_charges_e": {"Mg": 1.59, "Pd": -0.87, "Zn": 0.43}, "charges_of_unlike_sites_e": {"Pd1": -1.03, "Pd2": -0.82, "Pd3": -0.79, "Pd4": -0.47, "Pd5": -0.87, "Pd6": -1.22}, "mean_basin_volumes_Å3": {"Mg": 5.4, "Pd": 20.6, "Zn": 11.7}}, "ground_state": {"method": "r²SCAN", "program": "our DFT code", "energy_above_hull_meV_per_atom": 27, "magnetic_order": "none"}, "run_times": {"this_property": ["Our DFT code, r²SCAN single point with Bader charges (20 atoms, 280 k-points): 16 s on 16 vCPUs (AMD EPYC)."]}}